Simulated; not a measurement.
{"formula": "Ba2RhF8", "space_group": "C2/m", "property": "Bader charges", "method": {"name": "r²SCAN, with Bader's analysis of the density", "program": "our DFT code", "known_error": "In our tests on over 100 crystals, our DFT code's and VASP's mean charges of an element differed by 0.01 e in the median, and by about 0.3 e at most, in perchlorates, where our DFT code's match a calculation with all the electrons."}, "notes": ["Sites are numbered by element in the order of the structure's list, and are given only where an element's atoms differ by 0.05 e or more.", "A Bader charge is not an oxidation state: in a salt it's usually smaller, and in an alloy it also counts how the atoms share the space.", "Our own script averages the atoms' charges, and gives any maximum of the density on a bond between two like atoms of a non-metal or metalloid to those atoms.", "The remaining notes are on the crystal's structure and ground state.", "r²SCAN can choose the wrong magnetic order, or give one to a crystal that really has none."], "caution": "The crystal's structure or ground state is in some doubt; see the notes after the results.", "values": {"mean_charges_e": {"Ba": 1.75, "Rh": 2.04, "F": -0.69}, "charges_of_unlike_sites_e": {"F1": -0.6, "F2": -0.84, "F3": -0.66}, "mean_basin_volumes_Å3": {"Ba": 24.5, "Rh": 10.6, "F": 16.2}}, "structure": {"cell": {"a": 10.653, "b": 7.985, "c": 4.927, "beta": 109.97}, "sites": [["Ba", "4i", 0.3349, 0, 0.639], ["Rh", "2a", 0, 0, 0], ["F", "4i", 0.1084, 0, 0.7682], ["F", "4i", 0.4103, 0, 0.1931], ["F", "8j", 0.1172, 0.1687, 0.2414]], "relaxed_in": "r²SCAN", "starting_structure": "a calculated one from the Alexandria database"}, "ground_state": {"method": "r²SCAN", "program": "our DFT code", "energy_above_hull_meV_per_atom": 52, "magnetic_order": "antiferromagnetic"}, "notes_on_the_results": {"notes": ["The basins leave out 4% of the cell, where the density is under 0.001 electrons per bohr³.", "The remaining notes are on the crystal's structure and ground state.", "Without a U, the gap in r²SCAN of a compound with moments on an open d shell can be several times too narrow.", "The ground state leaves out spin–orbit coupling, which is strong on Rh, and can change or remove the moments, and with them the order and any gap."]}, "run_times": {"this_property": ["Our DFT code, r²SCAN single point with Bader charges (22 atoms, 128 k-points, spin-polarised): 36 s on 16 vCPUs (AMD EPYC)."]}}